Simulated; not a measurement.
{"property": "binding of a point defect to a dislocation", "host": "GaN", "host_structure": "wurtzite", "dislocation": "threading edge (a-type) dislocation", "burgers_vector": "1/3⟨11-20⟩, 3.18 Å long", "line": "[0001]", "glide_plane": "{1-100}", "form": "5/7 ring (rings as seen along the line)", "defect": "Al in place of Ga", "series": ["Substitutes for Ga, and its vacancy, at the threading edge (a-type) dislocation (5/7 ring) in GaN, by defect", "Al in place of Ga at the dislocations of GaN, by dislocation"], "definition": "The defect's energy in the perfect crystal less that at its best place found at the core, each over the same cell without it, so that a positive value means attraction. The defect is defined by the atoms added and removed, and may take any shape. The main value has the Fermi level 51% of the way up each method's own gap, which is about as near to the middle as the clean cores stay neutral in HSE06, and on each side the charge that HSE06 makes stable there, among those found. The cores' own bands keep their filling.", "cell": "A periodic cell of 680 atoms, 10.4 Å long along the line, has two straight dislocations of opposite sign. Each lies 17 Å from the nearest other, and the cell was strained to cancel its mean stress, except along the line. One dislocation takes the defect.", "method": "Plane-wave PAW DFT in our DFT code, at 0 K, with no vibrations or spin–orbit coupling. Every run has a cutoff of 330 eV (the middle of its fade, and below the program's default for many elements) and Gaussian smearing of 0.01 eV. r²SCAN relaxed the structures, at its own lattice. The values in HSE06 and a dielectric-dependent r²SCAN hybrid (18.4% exact exchange, which is 1/ε∞ in r²SCAN) are single points on those. Each supercell's energy follows our DFT code's search for lower electronic states, magnetic ones included. The reference is a perfect supercell of 672 atoms with the same length along the line. Forces are under 0.02 eV/Å, at the k-point (¼, ¼, ¼). Charged cells have Kumagai and Oba's correction, with r²SCAN's static permittivity (a mean of 9.9), and the two cells are aligned by the potential at the atoms farthest from the cores. A charge counts only where our own test finds its carriers bound to the defect, and not spread through the cell or along a core. A carrier that only a hybrid's own relaxation would trap is missed.", "search": "At the core the learned potential PET-MAD made 62 relaxations, from unlike sites and from random leaps. At each charge of the main search another learned potential relaxed 41 starts. DFT relaxed 25 structures: the lowest of those and some sites picked for their strain or bonding, and at other charges its own lowest and some with a bond opened. The perfect crystal was searched likewise, with 3 in DFT.", "known_errors": "This kind of calculation missed its small check against measurements. In Si, r²SCAN binds neutral O 44% and neutral B 90% more strongly than measured, and neutral Au 53% more weakly, though measurements average over sites. A weaker check of sites, mostly against images of nitride alloys, passed with 9 of 10: in eight cases in GaN, AlN and diamond (four from one experiment) r²SCAN puts the solute on the observed side of the core, as its size alone would, and in GaN it picks the dislocation that gathers more Al, but not the one that gathers more Mg. Binding energies in other hosts, and the charge levels, are unchecked. In 15 repeats, a cell with 1.8 times the atoms changed r²SCAN's binding by 0.025 eV (3%) on average, and by up to 0.08 eV (20%) for a charged dopant in GaAs. In 5, a longer line changed it by 0.016 eV (1%) on average. In 29 random cases, two searches from different seeds, one twice as wide and neither with exchanges of atoms, gave main values within 0.05 eV in 25. For a vacancy and an interstitial in SiC they differed by 0.6 and 0.7 eV (19 and 66%). In 6 cases the energy at some charge differed by over 0.1 eV, so the other charges and the levels are less sure. On 67 bindings in 14 semiconductors, r²SCAN in VASP differed by 0.024 eV (2%) on average, and at most by 0.18 eV (43%), for Cu in InP. That leaves out five in which VASP ended in another spin state, and those in which it gave no value. In 58 tests of r²SCAN, PBEsol and RPBE on small cells, these settings gave forces within 0.5% of those at 600 eV with the default cores.", "charge": {"at_the_core": 0, "in_the_perfect_crystal": 0}, "binding_energy_eV": {"r²SCAN": 0.18, "HSE06": 0.19, "dielectric-dependent r²SCAN hybrid": 0.18}, "agreement": "All find attraction. They span 0.01 eV, or 5% of their mean size.", "by_charge": {"+2": {"r²SCAN at the core": "3 N at 1.78–1.86 Å, 0.0 μB, but not stable while the clean core is neutral, so the core itself may hold these carriers", "r²SCAN in the perfect crystal": "leaves holes in a band"}, "+1": {"r²SCAN at the core": "4 N at 1.84–1.86 Å, 1.0 μB, but not stable while the clean core is neutral, so the core itself may hold these carriers", "r²SCAN in the perfect crystal": "not calculated"}, "0": {"r²SCAN at the core": "4 N at 1.84–1.87 Å, 0.0 μB", "r²SCAN in the perfect crystal": "4 N at 1.89–1.90 Å, 0.0 μB", "binding_eV": {"r²SCAN": 0.18, "HSE06": 0.19}}, "−1": {"r²SCAN at the core": "3 N at 1.76–1.86 Å, 1.0 μB, but not stable while the clean core is neutral, so the core itself may hold these carriers", "r²SCAN in the perfect crystal": "not calculated"}, "−2": {"r²SCAN at the core": "3 N at 1.79–1.90 Å, 0.0 μB, but not stable while the clean core is neutral, so the core itself may hold these carriers", "r²SCAN in the perfect crystal": "leaves electrons in a band"}}, "charge_levels": {"about": "Transitions between the charges that count, in eV above the perfect crystal's valence edge, so with no shallow, hydrogen-like ones. HSE06 has only the charges that r²SCAN makes stable in or near its gap, at the core or in the crystal. The core's are given only within the window in which the clean core stays neutral, as judged by the clean array's bands and by opening a bond to trap two carriers, with like trials of one.", "r²SCAN": {"crystal's_gap": 2.37, "in_the_perfect_crystal": "none found", "window": [1.14, 1.99], "at_the_core": "none found", "binding_eV_with_the_Fermi_level_at_the_window's_ends": [0.18, 0.18]}, "HSE06": {"crystal's_gap": 3.21, "in_the_perfect_crystal": "none found", "window": [1.6, 2.8], "at_the_core": "none found", "binding_eV_with_the_Fermi_level_at_the_window's_ends": [0.19, 0.19]}}, "by_place": {"about": "r²SCAN's binding at each unlike place that it relaxed, with the charge 0 there and in the perfect crystal.", "columns": ["x from the core's middle (Å)", "y", "the clean site's volume (% over the crystal's)", "nearest atoms", "binding (eV)"], "rows": [[0.1, -4.7, -6.9, "4 N at 1.84–1.87 Å", 0.18], [0.1, -2.9, -6.7, "4 N at 1.85–1.87 Å", 0.13], [-2.9, -2.7, -5.2, "4 N at 1.82–1.89 Å", 0.13], [-13.5, 0.7, 0.1, "4 N at 1.89–1.91 Å", 0.0, "between the dislocations"], [0.1, 3.8, 14.3, "4 N at 1.93–2.02 Å", -0.2], [-1.4, -0.2, 12.8, "3 N at 1.73–1.81 Å", -0.76], [-1.1, -0.1, 12.8, "3 N + 1 Ga at 1.83–2.26 Å", -0.81]]}, "structures_in_r²SCAN": {"about": "Of the main states. Atoms are given in Å from the guest, with z along the line, and at the core y normal to {1-100}. The crystal's nearest neighbours are 1.95 Å apart. A Löwdin charge depends on its basis, and suits only a comparison of the two places.", "clean_core": {"period_ang": 5.18, "in_5.18_ang_of_line": {"rings_of_3_4_5_or_7_atoms": {"4": 1, "5": 2, "7": 2}, "atoms_without_their_four_usual_neighbours": {"Ga bonded to 1 Ga and 3 N": 2, "N bonded to 3 Ga and 1 N": 2}}, "shortest_and_longest_bonds_ang": {"Ga–N": [1.87, 2.1], "Ga–Ga": [2.23, 2.23], "N–N": [1.57, 1.57]}, "least_and_greatest_bond_angle_deg": [81, 135]}, "at_the_core": {"ang_from_the_core's_middle": 4.7, "side": "the extra half-plane's (compressed)", "clean_site's_Voronoi_volume_percent_over_the_crystal's": -6.9, "clean_site's_neighbours": {"N": 4}, "electron's_potential_energy_at_the_clean_site_over_the_far_atoms'_eV": 0.31, "nearest_atoms": "4 N at 1.84–1.87 Å", "ang_off_its_site": 0.01, "host_atoms_that_moved_over_0.3_bonds": 0, "Lowdin_charge_e": 1.12, "moment_added_to_the_cell_muB": 0.0, "atoms": ["Al 0.00 0.00 0.00", "N 0.00 1.71 -0.66", "N 1.51 -0.87 -0.64", "N -1.50 -0.89 -0.63", "N 0.00 0.03 1.87", "Ga 2.97 0.21 0.01", "Ga -2.97 0.16 0.01", "Ga 1.53 -2.68 0.01", "Ga -1.51 -2.70 0.01", "Ga 1.53 -0.86 -2.57", "Ga -1.52 -0.88 -2.57", "Ga 1.53 -0.86 2.59", "Ga -1.52 -0.88 2.59", "Ga -1.39 2.82 0.01", "Ga 0.00 1.82 2.57", "Ga 1.37 2.84 0.01", "Ga 0.00 1.82 -2.59", "N 0.00 0.03 -3.26"]}, "in_the_perfect_crystal": {"nearest_atoms": "4 N at 1.89–1.90 Å", "ang_off_its_site": 0.0, "host_atoms_that_moved_over_0.3_bonds": 0, "Lowdin_charge_e": 1.11, "moment_added_to_the_cell_muB": 0.0, "relaxation_volume_from_the_cell's_pressure_ang3": -2.0, "atoms": ["Al 0.00 0.00 0.00", "N 1.55 -0.90 -0.62", "N -1.55 -0.90 -0.62", "N 0.00 1.79 -0.62", "N 0.00 0.00 1.90", "Ga -1.59 -0.92 -2.58", "Ga 1.59 -0.92 -2.58", "Ga 0.00 1.83 -2.58", "Ga 1.58 -0.91 2.59", "Ga -1.58 -0.91 2.59", "Ga 0.00 1.83 2.59", "Ga -1.59 -2.75 0.00", "Ga -1.59 2.75 0.00", "Ga -3.17 0.00 0.00", "Ga 3.17 0.00 0.00", "Ga 1.59 -2.75 0.00", "Ga 1.59 2.75 0.00", "N 0.00 0.00 -3.23"]}}, "run_times": ["r²SCAN relaxation of the host alone in the dipole's cell, with a search for lower electronic states, in our DFT code (680 atoms): 716 s on 32 vCPUs (AMD EPYC).", "a search of a defect's sites and shapes, with the learned potential PET-MAD, 2 runs (672 to 680 atoms): 163 to 170 s each on 16 vCPUs (AMD EPYC, Intel Xeon).", "r²SCAN relaxation of the defect in the dipole's cell, with a search for lower electronic states, in our DFT code, 25 runs (680 atoms): 661 to 9,094 s each on 32 vCPUs (AMD EPYC, Intel Xeon).", "relaxations with a learned potential, and not DFT, 8 runs (672 to 680 atoms): 7 to 10 s each on one shared H100.", "r²SCAN relaxation of the host after the guest has left, in the dipole's cell, with a search for lower electronic states, in our DFT code, 2 runs (680 atoms): 1,474 to 2,142 s each on 32 vCPUs (AMD EPYC, Intel Xeon).", "HSE06 single point of the defect in the dipole's cell, with a search for lower electronic states, in our DFT code, 2 runs (680 atoms): 87 to 88 s each on one H100.", "HSE06 single point of the host alone in the dipole's cell, with a search for lower electronic states, in our DFT code (680 atoms): 82 s on one H200.", "HSE06 single point of the defect in the dipole's cell, with a search for lower electronic states, in our DFT code, 2 runs (680 atoms): 79 to 91 s each on one H200.", "r²SCAN relaxation of carriers that the clean core traps, in the dipole's cell, with a search for lower electronic states, in our DFT code, 8 runs (680 atoms): 849 to 7,930 s each on 32 vCPUs (AMD EPYC, Intel Xeon).", "HSE06 single point of carriers that the clean core traps, in the dipole's cell, with a search for lower electronic states, in our DFT code (680 atoms): 81 s on one H200.", "HSE06 single point of carriers that the clean core traps, in the dipole's cell, with a search for lower electronic states, in our DFT code, which lacked memory, which ended unfinished, 2 runs: 1,115 to 1,373 s each on 60 vCPUs (Intel Xeon).", "HSE06 single point of carriers that the clean core traps, in the dipole's cell, with a search for lower electronic states, in our DFT code (680 atoms): 106 s on one H100.", "HSE06 single point of carriers that the clean core traps, in the dipole's cell, with a search for lower electronic states, in our DFT code (680 atoms): 3,462 s on 32 vCPUs (Intel Xeon).", "dielectric-dependent r²SCAN hybrid single point of the defect in the dipole's cell, with a search for lower electronic states, in our DFT code (680 atoms): 105 s on one H200.", "dielectric-dependent r²SCAN hybrid single point of the host alone in the dipole's cell, with a search for lower electronic states, in our DFT code (680 atoms): 101 s on one H200.", "r²SCAN relaxation of the host alone in the perfect supercell, with a search for lower electronic states, in our DFT code (672 atoms): 531 s on 32 vCPUs (AMD EPYC).", "r²SCAN relaxation of the defect in the perfect supercell, with a search for lower electronic states, in our DFT code, 3 runs (672 atoms): 623 to 859 s each on 32 vCPUs (AMD EPYC).", "HSE06 single point of the defect in the perfect supercell, with a search for lower electronic states, in our DFT code (672 atoms): 79 s on one H200.", "HSE06 single point of the host alone in the perfect supercell, with a search for lower electronic states, in our DFT code (672 atoms): 81 s on one H100.", "dielectric-dependent r²SCAN hybrid single point of the defect in the perfect supercell, with a search for lower electronic states, in our DFT code (672 atoms): 106 s on one H200.", "dielectric-dependent r²SCAN hybrid single point of the host alone in the perfect supercell, with a search for lower electronic states, in our DFT code (672 atoms): 99 s on one H200."]}